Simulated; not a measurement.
{"formula": "BaMg3Ga2", "space_group": "C2/m", "property": "electric field gradients and quadrupole couplings", "method": {"name": "r²SCAN", "program": "dft", "known_error": "In our tests on 74 crystals, 83 quadrupole couplings of various elements lay typically 10% from the measured ones, and within 25% four times in five, though small ones can be far off."}, "notes": ["The gradients are for atoms at rest. Vzz is the tensor's principal value of largest size. A coupling is the size of eQVzz/h, for the isotope's tabulated quadrupole moment Q (Stone, IAEA, INDC(NDS)-0833, 2021). A site's number counts its element's sites in the structure's order."], "caution": "Some of these results are doubtful; see the notes after them.", "structure": {"cell": {"a": 16.972, "b": 4.605, "c": 8.611, "beta": 114.19}, "sites": [["Ba", "4i", 0.1534, 0, 0.0735], ["Mg", "4i", 0.037, 0, 0.3579], ["Mg", "4i", 0.3198, 0, 0.5574], ["Mg", "4i", 0.4079, 0, 0.3211], ["Ga", "4i", 0.1837, 0, 0.6701], ["Ga", "4i", 0.4811, 0, 0.8436]], "relaxed_in": "r²SCAN", "starting_structure": "a calculated one from the Alexandria database"}, "values": {"sites": {"Ba": {"Vzz_1e21_V_per_m2": 3.55, "asymmetry": 0.8, "isotope": "137Ba", "quadrupole_coupling_size_MHz": 20.3, "highest_NQR_line_MHz": 11.2}, "Mg1": {"Vzz_1e21_V_per_m2": 1.17, "asymmetry": 0.32, "isotope": "25Mg", "quadrupole_coupling_size_MHz": 5.64, "highest_NQR_line_MHz": 1.66}, "Mg2": {"Vzz_1e21_V_per_m2": 0.19, "asymmetry": 0.48, "isotope": "25Mg", "quadrupole_coupling_size_MHz": 0.9, "highest_NQR_line_MHz": 0.259}, "Mg3": {"Vzz_1e21_V_per_m2": 1.66, "asymmetry": 0.34, "isotope": "25Mg", "quadrupole_coupling_size_MHz": 7.97, "highest_NQR_line_MHz": 2.34}, "Ga1": {"Vzz_1e21_V_per_m2": 1.88, "asymmetry": 0.65, "Vzz_axis": "at 56° to its shortest bond (to Mg)", "isotope": "69Ga", "quadrupole_coupling_size_MHz": 7.77, "highest_NQR_line_MHz": 4.15}, "Ga2": {"Vzz_1e21_V_per_m2": -0.92, "asymmetry": 0.48, "Vzz_axis": "at 18° to its shortest bond (to Ga)", "isotope": "69Ga", "quadrupole_coupling_size_MHz": 3.81, "highest_NQR_line_MHz": 1.98}}}, "ground_state": {"method": "r²SCAN", "program": "dft", "energy_above_hull_meV_per_atom": 9, "magnetic_order": "none"}, "notes_on_the_results": {"notes": ["By Löwdin's projections, Ga1's p orbital along the axis of Vzz holds 1.10 electrons, and the two across it 1.14 each on average; Ga2's p orbital along the axis of Vzz holds 1.00 electrons, and the two across it 1.00 each on average. These counts move charge from anions to cations, so they compare only between sites with like neighbours, and to about 0.03 electron. In our tests an imbalance of under 0.2 electron followed the gradient poorly.", "At Ba, Mg1, Mg2 and Mg3, a coarser mesh of k-points may change the gradient by up to a quarter, or by 0.04 × 10²¹ V/m² where it is small.", "Where the asymmetry is near 1, Vzz's sign and axis say little."]}, "run_times": {"this_property": ["r²SCAN single point with electric field gradients, 2 runs (12 atoms): 16 s (324 k-points) and 25 s (648 k-points) on 16 vCPUs (AMD EPYC).", "r²SCAN single point (12 atoms, 324 k-points): 21 s on 16 vCPUs (AMD EPYC).", "Together these used 17 vCPU-minutes."]}}